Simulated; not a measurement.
{"formula": "SiO2", "space_group": "P3_221", "property": "a dopant's or impurity's charge states, levels and formation energy", "of": {"defect": "H on O's site"}, "series": ["Guests on O's site in SiO2 (P3_221)", "H on O's site in different crystals"], "results": {"r²SCAN": {"method": {"name": "r²SCAN supercell at one k-point, searched from several starting structures in PBEsol, corrected for its size, and set against HSE06's band edges, with the energies of the states that are stable or nearly so from a larger supercell of 162 atoms", "program": "VASP 6.6.1 for the supercells and the alignment of the band edges, and our DFT code for the host's permittivities, gap in HSE06 and competing phases, with our own scripts for the search, the relaxations and the size correction", "known_error": "As it's run here, 16 levels of single donors were 0.12 eV from measured ones on average, or 39% of their mean depth. It gave no value for 4 more, which may be the harder ones. The tests of the method as it's run here weren't blind: the calculation, and our rules for which values count, were refined after results on those cases had been seen, though nothing was fitted to them. With earlier builds and no larger supercell, a blind test missed our pass mark on 20 donors, whose depths were 0.15 eV from measured ones on average (75% of the mean depth). Formation energies were checked only for 8 interstitial 3d metals in Si, and were 0.43 eV (16%) from measured ones on average, and mostly too low.", "formation_energies": "They are VASP's, all lowered by 0.15 eV, which is our DFT code's difference from it on single points at a charge of +1, each with its own elements. That is because VASP's PAW files here are lighter."}, "values": {"host_band_gap_in_HSE06_eV": 7.79, "stable_charges": [1, 0, -1], "transition_levels": [{"charges": "+1/0", "above_valence_band_eV": 4.92, "below_conduction_band_eV": 2.88}, {"charges": "0/-1", "above_valence_band_eV": 5.36, "below_conduction_band_eV": 2.43}], "formation_energy_with_fermi_level_at_valence_band_top_eV": {"+1": -1.71, "0": 3.21, "-1": 8.57}, "formation_energy_with_fermi_level_in_mid_gap_eV": 2.19, "growth_for_these_energies": {"favours_the_defect": "most", "chemical_potentials_from_elements_at_0_K_eV": {"H": -0.71, "O": -4.53}, "in_equilibrium_with": ["H₂ gas at 1000 K and 1 bar", "elemental Si"]}, "unpaired_electrons": {"+1": 0, "0": 1, "-1": 0}}, "bader_charges": {"method": "Bader's partition of r²SCAN's density in our DFT code, on VASP's structures and spins, in units of e. They are usually much smaller than formal charges.", "by_the_cell's_charge": {"+1": {"guest": -0.75, "atom_that_it_replaces": -1.68, "nearest_neighbours": [{"element": "Si", "count": 2, "mean_charge": 3.27, "in_the_perfect_crystal": 3.37}]}, "0": {"guest": -0.67, "atom_that_it_replaces": -1.68, "nearest_neighbours": [{"element": "Si", "count": 1, "mean_charge": 3.16, "in_the_perfect_crystal": 3.37}]}, "−1": {"guest": -0.72, "atom_that_it_replaces": -1.68, "nearest_neighbours": [{"element": "Si", "count": 1, "mean_charge": 2.94, "in_the_perfect_crystal": 3.37}]}}}, "second_code": {"method": "Our DFT code repeated the stable states in r²SCAN as single points on VASP's structures and spins, with its own PAW files and its own energies of the elements. It then searched each for a lower electronic state, with the spin free and the atoms held. The structures, the band edges, any change in a larger supercell and any hydrogen-like estimate are taken from the first calculation, so those aren't checked.", "levels_above_valence_band": {"(+1/0)": {"VASP_eV": 4.92, "dft_eV": 4.96, "difference_as_percent_of_the_gap": 0.6}, "(0/−1)": {"VASP_eV": 5.36, "dft_eV": 5.36, "difference_as_percent_of_the_gap": 0.0}}, "formation_energy_from_the_elements_in_mid_gap": {"VASP_eV": 6.16, "dft_eV": 6.01, "difference_as_percent": -2.5}, "search_by_charge": {"+1": "It found no state more than 0.05 eV lower.", "0": "It found no state more than 0.05 eV lower.", "−1": "It found no state more than 0.05 eV lower."}}, "g0w0": {"method": "Our DFT code ran G₀W₀ from r²SCAN, without spin–orbit coupling, on the host's own cell, with a k-mesh of 3×3×3, and on the defect's closed shells, with the supercell's 72 sites and one k-point. A closed shell's quasiparticle gives the level with the atoms held, and our own code corrects that for the cell's size, taking its charge as a point. VASP's energy of the relaxation that follows is added where an electron leaves, and subtracted where one arrives. A level that takes several electrons at once is the mean of its steps. These levels weren't converged in the cell's size or checked against measurements, and a d or f level can depend strongly on the functional from which G₀W₀ starts.", "host's_gap_eV": 9.7, "levels": {"(+1/0)": {"r²SCAN's_level_as_percent_of_HSE06's_gap": 63, "G₀W₀'s_level_above_its_valence_band_eV": 6.11, "as_percent_of_its_gap": 63, "steps": [{"from_charge": 1, "to_charge": 0, "G₀W₀'s_level_with_the_atoms_held_eV": 7.81, "r²SCAN's_relaxation_energy_eV": 1.65, "change_in_a_larger_supercell_eV": -0.05}]}, "(0/−1)": {"r²SCAN's_level_as_percent_of_HSE06's_gap": 69, "G₀W₀'s_level_above_its_valence_band_eV": 6.29, "as_percent_of_its_gap": 65, "steps": [{"from_charge": -1, "to_charge": 0, "G₀W₀'s_level_with_the_atoms_held_eV": 4.29, "r²SCAN's_relaxation_energy_eV": 2.02, "change_in_a_larger_supercell_eV": -0.01}]}}}}, "HSE06": {"method": {"name": "HSE06 supercell at one k-point, with the atoms relaxed from where r²SCAN left them after a search in PBEsol, and also from where the other hybrid did, and corrected for its size, with r²SCAN's changes of energy in a larger supercell of 162 atoms", "program": "Our DFT code, after the semilocal runs in VASP 6.6.1, with our own scripts for the search, the relaxations and the size correction", "known_error": "As it's run here, 19 levels of single donors were 0.10 eV from measured ones on average, or 32% of their mean depth. It gave no value for 1 more, which may be the harder ones. The tests of the method as it's run here weren't blind: the calculation, and our rules for which values count, were refined after results on those cases had been seen, though nothing was fitted to them. With an earlier build of VASP, no larger supercell and the atoms held, a blind test missed our pass mark on 20 donors, whose depths were 0.13 eV from measured ones on average (59% of the mean depth)."}, "values": {"host_band_gap_eV": 7.82, "stable_charges": [1, 0, -1], "transition_levels": [{"charges": "+1/0", "above_valence_band_eV": 4.98, "below_conduction_band_eV": 2.84}, {"charges": "0/-1", "above_valence_band_eV": 5.26, "below_conduction_band_eV": 2.56}]}}, "DD-RSH-CAM": {"method": {"name": "DD-RSH-CAM supercell at one k-point, with the atoms relaxed from where r²SCAN left them after a search in PBEsol, and also from where the other hybrid did, and corrected for its size, with r²SCAN's changes of energy in a larger supercell of 162 atoms", "program": "Our DFT code, after the semilocal runs in VASP 6.6.1, with our own scripts for the search, the relaxations and the size correction", "known_error": "As it's run here, 20 levels of single donors were 0.15 eV from measured ones on average, or 50% of their mean depth, and mostly too deep. The tests of the method as it's run here weren't blind: the calculation, and our rules for which values count, were refined after results on those cases had been seen, though nothing was fitted to them. With an earlier build of VASP, no larger supercell and the atoms held, a blind test missed our pass mark on 17 donors, whose depths were 0.19 eV from measured ones on average (79% of the mean depth)."}, "values": {"host_band_gap_eV": 10.96, "stable_charges": [1, 0, -1], "transition_levels": [{"charges": "+1/0", "above_valence_band_eV": 7.08, "below_conduction_band_eV": 3.88}, {"charges": "0/-1", "above_valence_band_eV": 7.55, "below_conduction_band_eV": 3.41}], "capture_of_a_carrier": {"charge_before": 0, "captures": "hole", "zero_phonon_line_eV": 7.08, "relaxation_energy_eV": 2.19, "mean_phonon_energy_meV": 116, "huang_rhys_factor": null, "classical_barrier_to_nonradiative_capture_eV": 2.72, "emission_peak_if_radiative_eV": 4.89, "emission_width_at_300_K_eV": 1.2}}}}, "formation_energy_from_the_elements_in_mid_gap": {"about": "The guest comes from its element at 0 K, and any atom that it replaces returns to its own, so no compound limits their chemical potentials. The Fermi level is in the middle of HSE06's gap, and each method has its own lowest charge there. The elements have r²SCAN's structures and magnetic orders in each method, but for weak moments and moves worth under 0.05 eV, and any change that r²SCAN found in a larger supercell is added in each. Unless it's noted otherwise, the r²SCAN and rev-vdW-DF2 values are VASP's, shifted by our DFT code's difference from it on single points in r²SCAN. The HSE06 value comes from the same code and supercells as its levels, with no dispersion forces. The rev-vdW-DF2 value comes from single points in VASP on r²SCAN's structures and spins, at each charge within 0.5 eV of the lowest in r²SCAN. HSE06's and rev-vdW-DF2's formation energies haven't been checked against measurements.", "r²SCAN": {"program": "VASP, shifted towards our DFT code", "charge": 1, "energy_eV": 6.01}, "HSE06": {"program": "our DFT code", "charge": 1, "energy_eV": 5.94, "by_charge_with_fermi_level_at_valence_band_top_eV": {"+1": 2.03, "0": 7.01, "−1": 12.28}}, "rev-vdW-DF2": {"program": "VASP, shifted towards our DFT code", "charge": 1, "energy_eV": 5.73}, "agreement": {"on_the_sign": "they agree", "spread_eV": 0.28, "spread_as_percent_of_the_mean_size": 5}}, "explaining_quantities": {"about": "These are for the first supercell, and the charges that came out stable, except those whose energy is only an estimate. Each functional relaxes from the last one's structure, and stops once it's predicted to gain under 8 meV more (16 in r²SCAN, after its first step), so distances may be a few hundredths of an Å off its own minimum, or still the last one's. One k-point can split bonds that should be equal, by as much as 6% for a soft centre in a narrow gap, and so a splitting of that size doesn't show a real distortion. A guest's move off its site may be false too. Orbitals are Kohn–Sham ones at the supercell's one k-point, which misses the band edges, and count from that functional's own valence-band top with no correction for the cell's charge, so they aren't transition levels. The nearest atoms needn't all be bonded.", "host_band_edges_on_r²SCAN's_structure_with_the_mean_potentials_aligned": {"r²SCAN": {"valence_band_top_eV": 0.0, "conduction_band_bottom_eV": 6.6}, "HSE06": {"valence_band_top_eV": -0.89, "conduction_band_bottom_eV": 6.9}}, "host_static_permittivity_in_r²SCAN_principal_values": [4.4, 4.4, 4.6], "r²SCAN": {"moments_and_shares": "within VASP's atomic spheres", "nearest_atoms_of_the_replaced_atom_Å": {"Si": [1.61, 1.62]}, "by_charge": {"+1": {"no_atom_moved_in_this_functional": true, "nearest_atoms_Å": {"Si": [1.63, 1.68]}, "guest_off_its_site_Å": 0.17, "largest_move_of_a_host_atom_Å": 0.23, "the_cell's_moment_μB": 0, "highest_filled_orbital": {"eV": -0.1, "percent_on_the_guest": 0}, "lowest_empty_orbital": {"eV": 5.11, "percent_on_the_guest": 5}}, "0": {"nearest_atoms_Å": {"Si": [1.52, 2.0]}, "guest_off_its_site_Å": 0.24, "largest_move_of_a_host_atom_Å": 0.26, "the_cell's_moment_μB": 1, "moment_on_the_guest_μB": 0.0, "highest_filled_orbital": {"eV": 3.92, "percent_on_the_guest": 5}, "lowest_empty_orbital": {"eV": 6.07, "percent_on_the_guest": 4}}, "-1": {"nearest_atoms_Å": {"Si": [1.53], "O": [2.24]}, "guest_off_its_site_Å": 1.44, "largest_move_of_a_host_atom_Å": 0.41, "the_cell's_moment_μB": 0, "highest_filled_orbital": {"eV": 3.15, "percent_on_the_guest": 27}, "lowest_empty_orbital": {"eV": 7.13, "percent_on_the_guest": 0}}}}, "HSE06": {"moments_and_shares": "Hirshfeld's and Voronoi's, in our DFT code", "nearest_atoms_of_the_replaced_atom_Å": {"Si": [1.61, 1.61]}, "by_charge": {"+1": {"nearest_atoms_Å": {"Si": [1.63, 1.68]}, "guest_off_its_site_Å": 0.17, "largest_move_of_a_host_atom_Å": 0.23, "the_cell's_moment_μB": 0, "highest_filled_orbital": {"eV": -0.1, "percent_on_the_guest": 0}, "lowest_empty_orbital": {"eV": 6.41, "percent_on_the_guest": 28}}, "0": {"nearest_atoms_Å": {"Si": [1.51, 2.02]}, "guest_off_its_site_Å": 0.26, "largest_move_of_a_host_atom_Å": 0.27, "the_cell's_moment_μB": 1, "moment_on_the_guest_μB": 0.08, "highest_filled_orbital": {"eV": 4.35, "percent_on_the_guest": 24}, "lowest_empty_orbital": {"eV": 7.06, "percent_on_the_guest": 22}}, "-1": {"nearest_atoms_Å": {"Si": [1.52], "O": [2.24]}, "guest_off_its_site_Å": 1.45, "largest_move_of_a_host_atom_Å": 0.43, "the_cell's_moment_μB": 0, "highest_filled_orbital": {"eV": 3.35, "percent_on_the_guest": 31}, "lowest_empty_orbital": {"eV": 8.33, "percent_on_the_guest": 2}}}}, "DD-RSH-CAM": {"moments_and_shares": "Hirshfeld's and Voronoi's, in our DFT code", "nearest_atoms_of_the_replaced_atom_Å": {"Si": [1.59, 1.59]}, "by_charge": {"+1": {"nearest_atoms_Å": {"Si": [1.63, 1.67]}, "guest_off_its_site_Å": 0.15, "largest_move_of_a_host_atom_Å": 0.23, "the_cell's_moment_μB": 0, "highest_filled_orbital": {"eV": -0.1, "percent_on_the_guest": 0}, "lowest_empty_orbital": {"eV": 9.79, "percent_on_the_guest": 29}}, "0": {"nearest_atoms_Å": {"Si": [1.45, 2.22]}, "guest_off_its_site_Å": 0.41, "largest_move_of_a_host_atom_Å": 0.32, "the_cell's_moment_μB": 1, "moment_on_the_guest_μB": 0.07, "highest_filled_orbital": {"eV": 4.94, "percent_on_the_guest": 22}, "lowest_empty_orbital": {"eV": 10.41, "percent_on_the_guest": 21}}, "-1": {"nearest_atoms_Å": {"Si": [1.53], "O": [2.22]}, "guest_off_its_site_Å": 1.48, "largest_move_of_a_host_atom_Å": 0.39, "the_cell's_moment_μB": 0, "highest_filled_orbital": {"eV": 4.35, "percent_on_the_guest": 32}, "lowest_empty_orbital": {"eV": 11.49, "percent_on_the_guest": 2}}}}}, "structure": {"host": {"relaxed_in": "r²SCAN", "relaxed_by": "our DFT code", "cell": {"a": 4.92, "c": 5.416}, "sites": [["Si", "3a", 0.4689, 0, "2/3"], ["O", "6c", 0.1439, 0.7308, 0.5489]], "starting_structure": "a measured one from the Crystallography Open Database"}, "defect_in_r²SCAN": {"supercell_vectors_Å": [[-4.92, -8.521, 0.0], [-9.839, 0.0, 0.0], [0.0, 0.0, -10.832]], "the_16_nearest_atoms_from_the_guest_by_charge_Å": {"+1": [["Si", 0.92, 1.12, 0.75], ["Si", -0.13, -1.22, -1.15], ["O", 1.78, 1.7, -0.46], ["O", 1.36, -1.35, -1.66], ["O", -0.63, -2.44, -0.27], ["O", -1.17, -0.6, -2.18], ["O", -0.13, 2.14, 1.38], ["O", 1.74, 0.32, 1.84], ["O", -1.13, 2.76, -1.71], ["O", -1.14, -0.72, 3.16], ["O", 2.36, -2.13, 1.38], ["O", -3.13, 1.62, -0.44], ["Si", 2.31, -1.03, 2.55], ["O", -2.6, -2.06, 1.41], ["Si", -1.63, -3.18, 0.8], ["O", -3.14, 0.45, 1.92]], "0": [["Si", 0.88, 1.12, 0.54], ["Si", -0.18, -1.42, -1.4], ["O", 1.77, 1.59, -0.74], ["O", 1.86, 0.51, 1.69], ["O", 0.0, 2.35, 1.1], ["O", 1.32, -1.57, -2.01], ["O", -1.13, -0.88, -2.62], ["O", -0.68, -2.87, -0.82], ["O", -1.14, -0.75, 2.87], ["O", 2.35, -2.01, 1.07], ["Si", 2.33, -0.93, 2.28], ["O", -2.48, -2.1, 1.02], ["O", -3.16, 0.36, 1.61], ["Si", -2.6, -1.02, 2.23], ["O", -3.11, 1.64, -0.68], ["O", -1.15, 2.79, -1.96]], "-1": [["Si", 1.27, 0.58, -0.63], ["O", 0.73, 2.12, -0.1], ["O", 2.36, 0.09, 0.55], ["O", -0.55, -1.12, 2.11], ["O", -2.49, 0.09, 0.71], ["Si", -1.92, -1.31, 1.3], ["Si", 0.81, -1.21, -2.25], ["O", -1.8, -2.4, 0.12], ["O", 0.19, -2.58, -1.56], ["O", -2.28, 1.33, -1.61], ["O", 2.42, 1.35, -1.69], ["Si", 0.6, 3.03, 1.2], ["O", -0.39, 2.43, 2.35], ["Si", 2.97, -1.24, 1.19], ["Si", -3.31, 0.73, -0.52], ["Si", -0.75, -3.42, -0.58]]}}}, "notes": {"on all the methods": ["Charges from +1 to −1 were calculated, in a supercell of 72 atoms whose images lie 9.8 Å apart. There, at one mean-value k-point, away from Γ, VASP relaxed 45 defect structures with PBEsol, and then, with r²SCAN, the best at each charge that the defect held. A relaxation stops, often at its first step in the second functional, once it is predicted to gain under 4 meV more in the first or 8 meV in the second (16 after its first step), and that gain is counted. One that runs out of steps may have up to 50 meV left. The size correction (after Kumagai and Oba) uses a static permittivity of 4.4 to 4.6 by axis. Of the structures in PBEsol, 28 began from random distortions, at charges of +1, 0 and −1. Where PBEsol left other forms near the best there, the lowest few were relaxed in r²SCAN too. Last, three in PBEsol began from the best structure of a nearby charge. That stage, with its finds carried to nearby charges, lowered the first supercell's own state by 0.06 eV at 0. Since the first supercell's size can decide between close structures, one more of them, at a charge of 0, was relaxed in r²SCAN in a larger one too. No clearly lower state came of that.", "Only the nearest neighbours are listed, so longer bonds may be left out.", "Every value leaves out spin–orbit coupling, which in r²SCAN hardly changes the host's gap.", "The host was relaxed with its symmetry kept. On a coarser k-mesh that both codes took, VASP's gap with the supercell's PAW files differs from our DFT code's in HSE06 by −0.005 eV (−0.1%), and in DD-RSH-CAM by −0.001 eV (+0.0%).", "DD-RSH-CAM's share of exact exchange comes from the electronic permittivity in r²SCAN, and wasn't made self-consistent. Fitted to the screening in the random-phase approximation on r²SCAN's bands, its inverse range is 1.42 Å⁻¹.", "The search can still miss a lower structure. In 91 settled defects of a random sample, twelve further random starting structures at each charge that they held lowered the least energy at some Fermi level by over 0.1 eV in 11, in r²SCAN's first supercell. The median of those falls was 0.4 eV (17% of the gap), and the largest 1.9 eV. Counting unstable charges too, 27 of 424 states fell by over 0.1 eV. This record's values include no such further random structures.", "At a charge of 0, the stage with random starts replaced the search's earlier state, for a gain of under 0.5 eV. That earlier state may not have gone on to any larger supercell or hybrid, where it could be the lower. ", "To scale any error here, 0.1 eV is 1.3% of this crystal's gap in HSE06. The tests and other runs of ours that the methods' notes cite mostly used earlier builds of the programs."], "on r²SCAN": ["Aligned by the mean electrostatic potential, HSE06's valence-band top lies 0.89 eV below r²SCAN's, and its conduction-band bottom 0.30 eV above r²SCAN's, whose gap is 6.60 eV with the supercell's settings. Unless it is said below, a deep level stays put while those edges move, so its depth changes by that edge's shift.", "With r²SCAN, VASP also relaxed the states that are stable or nearly so in a larger supercell, of 162 atoms whose images lie 13.8 Å apart, and corrected them likewise. That changed their energies by −0.01 eV at +1, −0.06 eV at 0 and −0.07 eV at −1. The results include those changes, while the structures and the relaxation that follows a capture are the first cell's. Any other charge takes the change of the nearest one that was repeated. Counting from the valence-band top, the first cell alone gave (+1/0) at 4.97 eV; (0/−1) at 5.38 eV.", "Of that relaxation, 0.39 eV is the correction for the cell's size, mostly for the ions' polarisation beyond it. The motion and its forces are only those within the cell. That makes the band 0.97 eV wide at half its height in the cold, and 0.99 eV at 300 K. The two states' parabolas cross 1.6 eV up, which is the classical barrier to capture without light. Any error in HSE06's gap passes into these energies. Stiff modes rule the phonons' mean energy, and far softer ones the atoms' motion, so that Huang–Rhys factor can't be trusted. The hole is taken from its band's edge, though by this method it first traps itself in this crystal, by 0.68 eV, which would lower the zero-phonon line by as much. In our tests of an earlier version of this method in GaN, emission peaks were 0.15 to 0.9 eV too low, or 4 to 26% of its gap.", "H₂ and O₂ are taken as no richer than at 1000 K and 1 bar, and all else is at 0 K. With the Fermi level less than 1.71 eV above the valence-band top its energy is below zero, so it would form until it had pushed the Fermi level back.", "HSE06 often makes so wide a gap too narrow, by a few tenths of an eV or, in the widest, by over 2 eV, so levels may lie further from one edge or both than is given, and one just inside the true gap may be missed. The edges' error also passes into the formation energies of charged states, and of those with a shallow or localised carrier.", "The chemical potentials rest on energies at 0 K in r²SCAN, by our DFT code, of the elements, the host and any competing phases, each relaxed within its symmetry and searched for lower magnetic states in small cells. Those phases were picked from lists of known and predicted crystals by earlier calculations and learned potentials' estimates, so one may have been missed. Unmeasured cells that seem to be only the host with a little of the guest weren't counted.", "Between the charges +1 and 0 this H's Bader charge changes by only 0.08 e, so the carriers that make that difference probably lie mostly on the host's atoms.", "Between the charges 0 and −1 this H's Bader charge changes by only 0.05 e, so the carriers that make that difference probably lie mostly on the host's atoms."], "on HSE06": ["Our DFT code then relaxed the perfect cell and four of the defect's structures in HSE06, on the same lattice. The perfect cell's atoms moved by up to 0.02 Å, which gained 0.04 eV, and the defect's structures were given the same moves beforehand. The valence-band top and the gap of 7.82 eV are HSE06's by our DFT code for the crystal's own cell, whose atoms were relaxed likewise, but on a k-mesh and with its symmetry kept. That widened the gap by 0.03 eV.", "At each structure's end our DFT code searched for a lower electronic state, with the net spin free. The atoms were held in that search, so it can miss a state that is lower only once they have moved. For the states that count it found none more than 0.03 eV lower.", "At a charge of 0 the defect was also relaxed from the structure and spin that it has in DD-RSH-CAM, which gave no clearly lower state that it holds tightly.", "With r²SCAN, VASP also relaxed the states that are stable or nearly so in a larger supercell, of 162 atoms whose images lie 13.8 Å apart, and corrected them likewise. That changed their energies by −0.01 eV at +1, −0.06 eV at 0 and −0.07 eV at −1. HSE06 wasn't run in that cell, and its energies at those charges are given the same changes. Any other charge takes the change of the nearest one that was repeated.", "The defect's own relaxation in HSE06 gained 0.01 eV at +1, 0.01 eV at 0 and 0.01 eV at −1.", "Of that relaxation, 0.39 eV is the correction for the cell's size, mostly for the ions' polarisation beyond it. The motion and its forces are only those within the cell. The two states' parabolas cross 1.5 eV up, which is the classical barrier to capture without light. Any error in HSE06's gap passes into these energies. Stiff modes rule the phonons' mean energy, and far softer ones the atoms' motion, so that Huang–Rhys factor can't be trusted. This hybrid's light, as it's calculated here, wasn't checked against measurement.", "HSE06 often makes so wide a gap too narrow, by a few tenths of an eV or, in the widest, by over 2 eV, so levels may lie further from one edge or both than is given, and one just inside the true gap may be missed."], "on DD-RSH-CAM": ["Our DFT code then relaxed the perfect cell and four of the defect's structures in DD-RSH-CAM, on the same lattice. The perfect cell's atoms moved by up to 0.10 Å, which gained 1.10 eV, and the defect's structures were given the same moves beforehand. The valence-band top and the gap of 10.96 eV are DD-RSH-CAM's by our DFT code for the crystal's own cell, whose atoms were relaxed likewise, but on a k-mesh and with its symmetry kept. That widened the gap by 0.13 eV. DD-RSH-CAM's share of exact exchange falls from 100% at short range to 42% at long range, which is the inverse of the crystal's electronic permittivity, and is half way between at 0.3 Å.", "At each structure's end our DFT code searched for a lower electronic state, with the net spin free. The atoms were held in that search, so it can miss a state that is lower only once they have moved. For the states that count it found none more than 0.03 eV lower.", "At a charge of 0 the defect was also relaxed from the structure and spin that it has in HSE06, which gave no clearly lower state that it holds tightly.", "With r²SCAN, VASP also relaxed the states that are stable or nearly so in a larger supercell, of 162 atoms whose images lie 13.8 Å apart, and corrected them likewise. That changed their energies by −0.01 eV at +1, −0.06 eV at 0 and −0.07 eV at −1. DD-RSH-CAM wasn't run in that cell, and its energies at those charges are given the same changes. Any other charge takes the change of the nearest one that was repeated.", "As the Fermi level rises through the gap, the defect's charge goes from +1 to 0, then −1. (+1/0) lies 7.08 eV above the valence-band top and 3.88 eV below the conduction-band bottom. (0/−1) lies 7.55 eV above the valence-band top and 3.41 eV below the conduction-band bottom.", "That puts (+1/0) 2.88 eV and (0/−1) 2.43 eV below HSE06's conduction-band bottom.", "At a charge of +1, it has 2 Si at 1.63 to 1.67 Å, where O had 2 Si at 1.59 Å. At a charge of 0, with one unpaired electron and 54% of the atoms' spin on one Si, it has 1 Si at 1.45 Å, where O had 2 Si at 1.59 Å (of which 1 Si is now 2.22 Å away), and lies 0.4 Å off the site. At a charge of −1, it has 1 Si at 1.53 Å, where O had 2 Si at 1.59 Å (of which 1 Si is now 2.65 Å away), and lies 1.5 Å off the site.", "The defect's own relaxation in DD-RSH-CAM gained 0.04 eV at +1, 0.07 eV at 0 and 0.11 eV at −1.", "At a charge of 0 the defect can capture a hole from the valence-band top, which frees 7.08 eV. The atoms then move, by 5.1 amu^½ Å in mass-weighted distance, and give 2.19 eV to phonons, so the emission peaks at 4.89 eV. Of that relaxation, 0.40 eV is the correction for the cell's size, mostly for the ions' polarisation beyond it. The motion and its forces are only those within the cell. By the forces that set off that motion, the phonons' mean energy is 116 meV. That makes the band 1.19 eV wide at half its height in the cold, and 1.20 eV at 300 K. The two states' parabolas cross 2.7 eV up, which is the classical barrier to capture without light. Any error in DD-RSH-CAM's gap passes into these energies. Stiff modes rule the phonons' mean energy, and far softer ones the atoms' motion, so that Huang–Rhys factor can't be trusted. This hybrid's light, as it's calculated here, wasn't checked against measurement.", "In our tests on oxides of Zn, Cd or main-group metals, DD-RSH-CAM's gap was usually wider than the measured one, in nine of them by 0.7 eV on average. So this gap may be too wide, and levels may lie nearer one edge or both than is given."]}, "run_times": ["HSE06 single point, with a search for lower states, in our DFT code (72 atoms): 15 s on one H200.", "HSE06 relaxation, with a search for lower states, in our DFT code, 4 runs (72 atoms): 12 to 18 s each on one H200.", "HSE06 band edges of the host in our DFT code (9 atoms): 10 s on 16 vCPUs (AMD EPYC).", "HSE06 relaxation of the host's own cell in our DFT code (9 atoms): 19 s on 8 vCPUs (AMD EPYC).", "HSE06 band edges of the host in our DFT code (9 atoms): 29 s on 8 vCPUs (Intel Xeon).", "HSE06 relaxation, with a search for lower states, in our DFT code (72 atoms): 15 s on one H100.", "DD-RSH-CAM single point, with a search for lower states, in our DFT code (72 atoms): 16 s on one H200.", "DD-RSH-CAM relaxation, with a search for lower states, in our DFT code, 3 runs (72 atoms): 19 to 30 s each on one H200.", "DD-RSH-CAM band edges of the host in our DFT code (9 atoms): 22 s on 16 vCPUs (AMD EPYC).", "DD-RSH-CAM relaxation of the host's own cell in our DFT code (9 atoms): 56 s on 8 vCPUs (AMD EPYC).", "DD-RSH-CAM band edges of the host in our DFT code (9 atoms): 30 s on 8 vCPUs (AMD EPYC).", "DD-RSH-CAM relaxation, with a search for lower states, in our DFT code, 2 runs (72 atoms): 26 to 31 s each on one H100.", "HSE06 single point, with a search for lower states, in our DFT code (72 atoms): 10 s on one H100.", "DD-RSH-CAM single point, with a search for lower states, in our DFT code (72 atoms): 12 s on one H100.", "HSE06 single point of a reference in our DFT code, 2 runs (2 atoms): 5 to 10 s each on 8 vCPUs (AMD EPYC).", "r²SCAN single point, with a search for lower states, in our DFT code, 4 runs (72 atoms): 25 to 65 s each on 8 vCPUs (AMD EPYC).", "r²SCAN single point of a reference in our DFT code, 2 runs (2 atoms): 4 to 9 s each on 8 vCPUs (AMD EPYC).", "G₀W₀ of the host in our DFT code (9 atoms): 6 s on 16 vCPUs (AMD EPYC).", "G₀W₀ of a doped supercell in our DFT code, 2 runs (72 atoms): 38 to 97 s each on 16 vCPUs (AMD EPYC)."]}